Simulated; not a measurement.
{"formula": "SrAu2Sn2", "space_group": "P2_1/m", "property": "Mössbauer parameters", "of": {"nucleus": "119Sn"}, "method": {"name": "r²SCAN", "program": "dft", "known_error": "In our tests its isomer shifts missed 27 measured ones by 0.12 mm/s on average, and its splittings were typically a quarter off, and too large for tin(II)."}, "notes": ["The parameters are for atoms at rest. Velocities are for the γ ray of 23.87 keV. The splitting has the sign of eQVzz, for the excited level's tabulated quadrupole moment Q of −132 mb (Stone, IAEA, INDC(NDS)-0833, 2021). A site's number counts its element's sites in the structure's order.", "The isomer shift is against CaSnO₃ or SnO₂, from the density at the nucleus by a straight line that is fitted to the measured shifts of 27 sites. How well it ranks similar crystals hasn't been tested.", "Spin–orbit coupling is left out, which can move the gradients at and beside Au and Sn. In our tests it moved some heavy elements' by next to nothing, and Bi's in Bi₂Se₃ by over half.", "Where the asymmetry is near 1, the signs and Vzz's axis say little."], "structure": {"cell": {"a": 4.792, "b": 4.684, "c": 11.229, "beta": 92.07}, "sites": [["Sr", "2e", 0.237, 0.25, 0.2414], ["Au", "2e", 0.2514, 0.25, 0.6361], ["Au", "2e", 0.8014, 0.25, 0.9994], ["Sn", "2e", 0.2922, 0.25, 0.8755], ["Sn", "2e", 0.7451, 0.25, 0.5025]], "relaxed_in": "r²SCAN", "starting_structure": "a guess, made by putting other elements into another crystal's structure, and relaxing or resizing it with learned potentials"}, "values": {"sites": {"Sn1": {"isomer_shift_mm_per_s": 1.87, "quadrupole_splitting_mm_per_s": -0.17, "Vzz_1e21_V_per_m2": 1.76, "asymmetry": 0.95, "Vzz_axis": "at 18° to its shortest bond (to Au)"}, "Sn2": {"isomer_shift_mm_per_s": 2.22, "quadrupole_splitting_mm_per_s": 0.92, "Vzz_1e21_V_per_m2": -10.9, "asymmetry": 0.3, "Vzz_axis": "at 54° to its shortest bond (to Au)"}}, "mean_isomer_shift_mm_per_s": 2.04}, "ground_state": {"method": "r²SCAN", "program": "dft", "energy_above_hull_meV_per_atom": 0, "magnetic_order": "none"}, "notes_on_the_results": {"notes": ["By Löwdin's projections, Sn1's valence shell holds 1.48 s and 3.04 p electrons, of which the p orbital along the axis of Vzz holds 0.98 electrons, and the two across it 1.03 each on average; Sn2's valence shell holds 1.55 s and 2.79 p electrons, of which the p orbital along the axis of Vzz holds 1.07 electrons, and the two across it 0.86 each on average. These counts move charge from anions to cations, so they compare only between sites with like neighbours, and to about 0.03 electron. In our tests such counts followed large changes of a gradient, but not always those of about 10%. In a few test crystals an s electron was worth about +3.6 mm/s of shift, and a p electron −0.4."]}, "run_times": {"this_property": ["r²SCAN single point with electric field gradients, 2 runs (10 atoms): 25 s (756 k-points) and 51 s (1,584 k-points) on 16 vCPUs (AMD EPYC).", "r²SCAN single point (10 atoms, 336 k-points): 25 s on 16 vCPUs (AMD EPYC).", "Together these used 27 vCPU-minutes."]}}